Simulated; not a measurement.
{"formula": "Sc14HfZr", "space_group": "Amm2", "property": "plasma frequency and Fermi velocity", "method": {"name": "r²SCAN", "program": "The DFT code and BoltzTraP2 26.3.1", "known_error": "In our tests on 28 metals, its plasma frequencies missed the measured ones by 13% in the median and were mostly too high, most of all in the magnets Fe and FeSn, at 1.7 and 2.6 times the measured."}, "notes": ["BoltzTraP2 interpolated the bands from 12909 irreducible k-points. The sums over the Fermi surface are at 300 K, without spin–orbit coupling. The plasma frequency is Drude's, unscreened. All electrons are taken to have one mean free path λ, which isn't calculated. Correlations that make electrons heavier are left out.", "These are the figures of the magnetic order that is given, and can change much with that order.", "The remaining notes are on the crystal's structure and ground state.", "r²SCAN can give a metal moments that are too large, or that the real one lacks, and can choose the wrong order."], "caution": "The crystal's structure or ground state is in some doubt; see the notes after the results.", "values": {"plasma_frequency_eV": 2.12, "rms_fermi_velocity_1e5_m_per_s": 2.24, "resistivity_times_mean_free_path_1e-16_ohm_m2": 26.8, "lowest_plasma_frequency_eV": 1.98, "highest_plasma_frequency_eV": 2.23, "resistivity_times_mean_free_path_along_best_axis_1e-16_ohm_m2": 24.6, "resistivity_times_mean_free_path_along_worst_axis_1e-16_ohm_m2": 30.6, "spin_polarisation_of_current_percent": 38}, "structure": {"cell": {"a": 10.518, "b": 6.556, "c": 11.404}, "sites": [["Sc", "2a", 0, 0, 0], ["Sc", "2a", 0, 0, 0.5], ["Sc", "4c", 0.2548, 0, 0.1649], ["Sc", "4c", 0.2563, 0, 0.6643], ["Sc", "4d", 0, 0.2501, 0.2495], ["Sc", "4e", 0.5, 0.2496, 0.2514], ["Sc", "8f", 0.2565, 0.2493, 0.4175], ["Hf", "2b", 0.5, 0, 0.4987], ["Zr", "2b", 0.5, 0, 0.9993]], "relaxed_in": "r²SCAN", "starting_structure": "a calculated one from the Alexandria database"}, "ground_state": {"method": "r²SCAN", "program": "dft", "energy_above_hull_meV_per_atom": 12, "magnetic_order": "ferromagnetic", "kind_of_order_is_decided_in_this_method": false}, "notes_on_the_results": {"notes": ["The plasma frequency is 2.23 eV along b, 2.14 along a and 1.98 along c, with a root mean square of 2.12.", "The resistivity times λ is 24.6 × 10⁻¹⁶ Ω m² along b, 25.7 along a and 30.6 along c, with a harmonic mean of 26.8.", "The mean plasma frequency is 1.76 eV for the majority spin and 1.18 eV for the minority spin, which add in squares. In these sums the two spins have 0.39 and 0.46 states per eV and atom, with root-mean-square velocities of 2.75 and 1.69 × 10⁵ m/s. With one relaxation time, the current's spin polarisation is 38%, in favour of the majority spin.", "The remaining notes are on the crystal's structure and ground state.", "The magnetic order is undecided, since the lowest states are too close to rank with confidence."]}, "run_times": {"this_property": ["r²SCAN single point with band energies, 46 runs (16 atoms, 600 k-points, spin-polarised): from 1.9 min (bands at 40 k-points) to 4.9 min (bands at 561 k-points) on 16 vCPUs, summing to 2.9 h.", "BoltzTraP2, band interpolation and Boltzmann transport, 5 runs (16 atoms): from 5 s (28 bands, 40 irreducible k-points) to 20 s (29 bands, 1,624 irreducible k-points) on 4 vCPUs (Intel Xeon), summing to 43 s.", "BoltzTraP2, band interpolation and Boltzmann transport, 2 runs (16 atoms, 29 bands): 1.9 min (4,617 irreducible k-points) and 11 min (12,909 irreducible k-points) on 32 vCPUs.", "Together these used 53 vCPU-hours."]}}